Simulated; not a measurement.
{"formula": "NaP", "space_group": "P2_12_12_1", "property": "point defect", "of": {"defect": "O on P's site", "site": ["P", "4a", 0.1543, 0.1798, 0.1166]}, "method": {"name": "HSE06 supercell at one k-point, with the atoms held where r²SCAN left them after a search in PBEsol, and corrected for its size", "program": "VASP 6.6.1, with our DFT code for the band gap and the permittivities, and pydefect 0.10.1 for the correction", "known_error": "Twenty donors' levels were 0.13 eV from measured ones on average, but the eight deeper than 0.1 eV were 0.3 off and the worst 1.2; it binds localised holes less deeply than our study in r²SCAN, by up to 2 eV in the widest gaps."}, "notes": ["Only the nearest neighbours are listed, so longer bonds may be left out.", "The remaining notes are on the crystal's structure and ground state.", "The gap in r²SCAN is typically 20 to 30% too narrow, by our tests."], "caution": "Some of these results are doubtful; see the notes after them.", "structure": {"cell": {"a": 5.605, "b": 6.02, "c": 10.084}, "sites": [["Na", "4a", 0.1149, 0.1125, 0.4185], ["Na", "4a", 0.1557, 0.3349, 0.7843], ["P", "4a", 0.1121, 0.5566, 0.5338], ["P", "4a", 0.1543, 0.1798, 0.1166]], "relaxed_in": "r²SCAN", "starting_structure": "a measured one from the Crystallography Open Database"}, "values": {"host_band_gap_eV": 1.55, "stable_charges": [1, 0, -1], "transition_levels": [{"charges": "+1/0", "above_valence_band_eV": 0.32, "below_conduction_band_eV": 1.23}, {"charges": "0/-1", "above_valence_band_eV": 0.74, "below_conduction_band_eV": 0.81}]}, "ground_state": {"method": "r²SCAN", "program": "our DFT code", "energy_above_hull_meV_per_atom": 0, "magnetic_order": "none"}, "notes_on_the_results": {"notes": ["Charges from +1 to −1 were calculated, in a supercell of 64 atoms whose images lie 11.7 Å apart. There, at one mean-value k-point, away from Γ, VASP relaxed 13 defect structures with PBEsol, and then, with r²SCAN, the best at each charge that the defect held. A relaxation stops, often at its first step in the second functional, once it is predicted to gain under 4 meV more in the first or 8 meV in the second, and that gain is counted. One that runs out of steps may have up to 50 meV left. The size correction (after Kumagai and Oba) uses a static permittivity of 10.4 to 14.3 by axis. Of two sites it is on the one that is lowest at a charge of +1, by 0.16 eV in PBEsol. Its other charges were started only there, and on another site its levels may differ.", "VASP then ran HSE06 on four of the defect's structures and on the perfect cell, with the atoms held. Those are the states that were stable in r²SCAN or might become so, and the hybrid hasn't tested any other charge. The valence-band top is the perfect cell's highest level, moved by r²SCAN's step from its k-point to the true top, and the gap of 1.6 eV is HSE06's by our DFT code.", "As the Fermi level rises through the gap, the defect's charge goes from +1 to 0, then −1. (+1/0) lies 0.32 eV above the valence-band top and 1.23 eV below the conduction-band bottom. (0/−1) lies 0.74 eV above the valence-band top and 0.81 eV below the conduction-band bottom.", "Counting from the valence-band top, the study from r²SCAN's energies, in the same gap, has (+1/0) unsettled at 0.08 eV; (0/−1) at 0.83 eV. That study's energy at a charge of 0 isn't plain r²SCAN's, whose self-interaction tends to spread a carrier. The trapped hole's energy is taken from its orbital, as calculated in the same structure without that carrier.", "At a charge of +1, it has 2 P at 1.78 Å, where P had 2 P at 2.22 to 2.25 Å, and lies 0.4 Å off the site. At a charge of 0, with one unpaired electron and 66% of the atoms' spin on one P and one O, it has 1 P at 1.60 Å, where P had 2 P at 2.22 to 2.25 Å (of which 1 P is now 3.73 Å away), and lies 1.6 Å off the site, and one Na atom has moved 1.2 Å towards the defect's site. At a charge of −1, it has 1 P at 1.68 Å, where P had 2 P at 2.22 to 2.25 Å (of which 1 P is now 3.65 Å away), and lies 1.3 Å off the site, and one Na atom has moved 1.1 Å towards the defect's site.", "With self-interaction taken out, the study in r²SCAN traps a hole 0.83 eV from the valence-band top, at a charge of 0. Methods can differ by half an eV or more on such a carrier, even on one structure.", "Another form of this crystal is 4 meV per atom lower, so this one may be unstable to a distortion that this supercell can't hold."]}, "run_times": {"this_property": ["Our DFT code, r²SCAN single point (16 atoms, 36 k-points): 12 s on 4 vCPUs (AMD EPYC).", "Our DFT code, HSE06 single point (16 atoms, 75 k-points): 2.2 min on 16 vCPUs (AMD EPYC).", "Our DFT code, r²SCAN single point with band energies (16 atoms, 75 k-points, bands at 4 k-points): 16 s on 4 vCPUs (AMD EPYC).", "Our DFT code, r²SCAN DFPT Γ-point phonons, permittivity and Born charges with their ground state (16 atoms, 64 k-points, further k-points of its own for the field's response): 80 s on 16 vCPUs (AMD EPYC).", "pydefect, finite-size charge corrections, 29 runs: 2 to 5 s each on 4 vCPUs (AMD EPYC), summing to 94 s.", "Its runs, timed or not, include those on the perfect crystal, and the semilocal search for the defect's structures."]}}